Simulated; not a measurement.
{"formula": "GaAlN2", "space_group": "P-4m2", "property": "vacancy", "of": {"defect": "N vacancy", "charge": 0}, "method": {"name": "r²SCAN supercell, relaxed in a fixed cell", "program": "dft", "known_error": "In 25 pure metals the vacancy's energy was 0.3 eV from the measured one on average and up to 1.1 eV off, and five vacancies other than O's in compounds with a gap were 0.2 to 1.1 eV too low; no alloy or metallic compound was checked, and of magnetic compounds only two oxides, whose O vacancies were 0.3 and 0.9 eV too high."}, "notes": ["It is in a supercell of 88 atoms that repeats every 10.4 Å.", "In the compound the chemical potential of N is at most its element's, and wherever it is lower, the vacancy costs less by as much.", "Only the neutral defect was calculated, though in a crystal with a gap a charged one may cost less.", "The remaining notes are on the crystal's structure and ground state.", "The gap in r²SCAN is typically 20 to 30% too narrow, by our tests."], "caution": "The crystal's structure or ground state is in some doubt; see the notes after the results.", "values": {"formation_energy_with_its_atom_put_in_its_element_eV": 5.12, "the_same_with_no_atom_moved_eV": 5.35, "element_as": "N₂ molecules", "change_of_net_moment_muB": 1.0}, "structure": {"cell": {"a": 3.139, "c": 4.423}, "sites": [["Ga", "1a", 0, 0, 0], ["Al", "1c", 0.5, 0.5, 0.5], ["N", "2g", 0, 0.5, 0.2609]], "relaxed_in": "r²SCAN", "starting_structure": "a calculated one from the Open Quantum Materials Database"}, "ground_state": {"method": "r²SCAN", "program": "dft", "energy_above_hull_meV_per_atom": 16, "magnetic_order": "none"}, "notes_on_the_results": {"notes": ["Relaxing moves the nearest atoms: 2 Al by 0.02 Å outwards; 2 Ga by 0.10 Å inwards.", "The crystal's gap in r²SCAN is 3.37 eV, and the vacancy leaves 1.0 electrons in it, about 2.6 eV above the valence band. Further filled levels lie up to about 0.1 eV above the valence band.", "A learned potential (PET-OMat) gave DFT its first guess, and found no other low minimum by pushing the atoms around this vacancy.", "The remaining notes are on the crystal's structure and ground state.", "Another structure of this formula, one from the Materials Project in space group P3m1, lies 8 meV per atom below the crystal."]}, "run_times": {"this_property": ["The learned potential PET-OMat, relaxations of a supercell with a vacancy (87 atoms, 1 defect position): 30 s on 16 vCPUs (Intel Xeon).", "r²SCAN relaxation in a fixed cell, 3 runs (8 k-points): from 35 s (88 atoms, 4 steps) to 73 s (87 atoms, spin-polarised, 5 steps) on 16 vCPUs (AMD EPYC), summing to 2.9 min.", "r²SCAN single point, 4 runs (87 atoms, spin-polarised): from 30 s (8 k-points) to 1.8 min (3×3×3 k-mesh) on 16 vCPUs (AMD EPYC), summing to 3.6 min.", "r²SCAN single point, 2 runs (4 atoms): 9 s (176 k-points) and 14 s (594 k-points) on 4 vCPUs (AMD EPYC).", "Together these used 1.9 vCPU-hours.", "Its runs, timed or not, include those on the perfect crystal, but not any shared ones behind its element's energy."]}}